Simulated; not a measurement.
{"formula": "Na4P4O12·4H2O", "space_group": "P-1", "property": "band gap under pressure", "method": {"name": "r²SCAN, from cells of slightly less and more volume with the shape and atoms relaxed, at 0 K", "program": "dft", "known_error": "In our tests of r²SCAN on nine mostly stiff crystals without moments, the gap's dE/d ln V was on average 1.0 eV from the measured one and its dE/dP 7 meV per GPa, though a soft crystal's error per GPa can be many times that."}, "notes": ["The remaining notes are on the crystal's structure and ground state.", "A real form can lie above another if it is made at high pressure or temperature. DFT can also misrank two forms, as r²SCAN puts rutile above anatase, and hcp Co above bcc.", "The gap in r²SCAN is typically 20 to 30% too narrow, by our tests."], "structure": {"cell": {"a": 6.319, "b": 6.64, "c": 9.478, "alpha": 93.38, "beta": 103.51, "gamma": 107.63}, "sites": [["Na", "2i", 0.0709, 0.1696, 0.3683], ["Na", "2i", 0.2592, 0.4435, 0.0938], ["H", "2i", 0.1706, 0.8711, 0.0682], ["H", "2i", 0.2084, 0.7854, 0.926], ["H", "2i", 0.2108, 0.3402, 0.7724], ["H", "2i", 0.3295, 0.1932, 0.8469], ["P", "2i", 0.2475, 0.7266, 0.4103], ["P", "2i", 0.489, 0.9019, 0.7142], ["O", "2i", 0.0716, 0.8316, 0.4179], ["O", "2i", 0.1447, 0.7379, 0.0076], ["O", "2i", 0.1773, 0.5122, 0.3257], ["O", "2i", 0.3006, 0.9055, 0.7831], ["O", "2i", 0.2957, 0.1263, 0.1985], ["O", "2i", 0.3269, 0.3392, 0.8594], ["O", "2i", 0.3904, 0.7186, 0.5741], ["O", "2i", 0.4556, 0.8806, 0.356]], "relaxed_in": "r²SCAN", "starting_structure": "a measured one from the Crystallography Open Database"}, "values": {"gap_slope_with_pressure_meV_per_GPa": 124, "gap_slope_with_log_volume_eV": -3.55, "least_direct_gap_slope_with_log_volume_eV": -3.88, "hydrostatic_bulk_modulus_GPa": 28.6}, "ground_state": {"method": "r²SCAN", "program": "dft", "energy_above_hull_meV_per_atom": 31, "band_gap_eV": 5.96, "magnetic_order": "none"}, "notes_on_the_results": {"notes": ["With 2% less and more volume (steps of 0.02 in ln V), and the shape and atoms relaxed, the pressure changes by +0.60 and −0.54 GPa, which is a bulk modulus of 28.6 GPa. Each 1% of volume changes a by 0.45%, b by 0.19% and c by 0.32%, and the angles too.", "The r²SCAN gap changes by +71 meV when squeezed and by −72 meV when stretched, so dE/d ln V is −3.55 eV and dE/dP is 124.2 meV per GPa.", "The least direct gap changes by +78 meV when squeezed and by −77 meV when stretched, so its dE/d ln V is −3.88 eV and its dE/dP is 135.6 meV per GPa.", "The remaining notes are on the crystal's structure and ground state.", "The crystal lies 31 meV per atom above another structure of this formula, a measured one (COD 8000213) in space group P2_1/c."]}, "run_times": {"this_property": ["r²SCAN relaxation in a fixed cell, 9 runs (32 atoms, 120 k-points): from 19 s (2 steps) to 2.4 min (9 steps) on 16 vCPUs, summing to 7.9 min.", "r²SCAN single point with band energies, 3 runs (32 atoms, bands at 77 k-points): from 9 s to 14 s (both of those: 24 k-points) on 16 vCPUs (AMD EPYC), summing to 37 s.", "Together these used 2.3 vCPU-hours."]}}